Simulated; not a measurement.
{"formula": "CaNiPt", "space_group": "Imma", "property": "surface energy and work function", "of": {"face": "(1 0 1)", "terminations": ["Ni, with Ca at 0.51 Å beneath it as cut", "Ca, with NiPt2 at 1.58 Å beneath it as cut"]}, "method": {"name": "r²SCAN on a slab", "program": "dft", "known_error": "In our r²SCAN tests, work functions were 0.2 eV too low on average and up to 0.7 (37 faces of 16 crystals), and five elements' mean surface energies within 21% of measurement; compounds' are untested."}, "notes": ["The slab has no spin, so any moment that Ni would take up at the face is left out.", "The surface stress is rough: in our test on one face of a metal, it went from 0.8 to 1.9 N/m with the mesh and the thickness.", "The cut breaks 20.7 Ca–Ni (2.99 to 3.14 Å), 16.6 Ca–Pt (3.02 Å), 12.4 Ca–Ca (3.16 to 3.24 Å), 8.3 Ni–Pt (2.60 Å) and 4.1 Ni–Ni (2.54 Å) bonds per nm², for the two new faces together.", "The slab's two sides differ, so its energy and stress are their means, and any pair of numbers is in the order of the terminations.", "The slab is bare and stoichiometric. A learned potential (PET-OMat) chose its cut and starting positions, from which r²SCAN relaxed it, with its middle held. A reconstruction may have been missed, and no other thickness was tried.", "The values leave out spin–orbit coupling."], "structure": {"cell": {"a": 5.086, "b": 5.436, "c": 7.281}, "sites": [["Ca", "4e", 0, 0.25, 0.6217], ["Ni", "4c", 0.25, 0.25, 0.25], ["Pt", "4a", 0, 0, 0]], "relaxed_in": "r²SCAN", "starting_structure": "a calculated one from the Open Quantum Materials Database", "slab": {"atoms": 24, "thickness_A": 16.7, "surface_cell": {"a": 5.21, "b": 5.21, "gamma": 117.1}}}, "values": {"mean_surface_energy_J_per_m2": 1.4, "work_function_eV": [3.26, 2.09], "mean_tensile_surface_stress_averaged_over_directions_N_per_m": 2.5, "outer_atoms_move_out_from_slab_middle_A": [{"Ni": -0.25}, {"Ca": -0.04}]}, "ground_state": {"method": "r²SCAN", "program": "dft", "energy_above_hull_meV_per_atom": 0, "magnetic_order": "none"}, "notes_on_the_results": {"notes": ["Another cut of this face gives 1.37 J/m²."]}, "run_times": {"this_property": ["The learned potential PET-OMat, first guess at the structure, which DFT may not use (6 atoms): 15 s on 4 vCPUs (Intel Xeon).", "The learned potential PET-OMat, screening and relaxations of candidate slabs, 3 runs (at most 112 atoms): from 47 s (1 face) to 2.3 min (12 faces) on 16 vCPUs (AMD EPYC), summing to 3.9 min.", "r²SCAN relaxation in a fixed cell, 7 runs (cell with vacuum, 4 steps): from 37 s (24 atoms, 49 k-points) to 2.9 min (48 atoms, 28 k-points) on 16 vCPUs, summing to 13 min.", "r²SCAN single point, 12 runs: from 28 s (12 atoms, 1,188 k-points) to 3.4 min (48 atoms, 66 k-points, cell with vacuum) on 16 vCPUs, summing to 15 min.", "r²SCAN single point, 2 runs (6 atoms): 61 s (1,936 k-points) and 97 s (1,815 k-points) on 4 vCPUs (Intel Xeon).", "Together these used 8.8 vCPU-hours.", "These runs were for 7 cuts of its faces together."]}}